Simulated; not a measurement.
{"formula": "Ag6GeO4(SO4)", "space_group": "I4_1/amd", "property": "surface energy and work function", "of": {"face": "(1 0 1)", "terminations": ["O, with 2 Ag at 0.46 Å, 2 O at 0.66 Å and O at 0.92 Å beneath it as cut", "O, with Ag at 1.33 Å beneath it as cut"]}, "method": {"name": "r²SCAN on a slab", "program": "dft", "known_error": "In our r²SCAN tests, work functions were 0.2 eV too low on average and up to 0.7 (37 faces of 16 crystals), and five elements' mean surface energies within 21% of measurement; compounds' are untested."}, "notes": ["The surface stress is rough: in our test on one face of a metal, it went from 0.8 to 1.9 N/m with the mesh and the thickness.", "The cut isn't flat, but goes round some atoms.", "The cut breaks 17.6 Ag–O (2.17 to 2.56 Å) and 2.9 Ag–Ag (3.01 Å) bonds per nm², for the two new faces together.", "The slab's two sides differ, so its energy and stress are their means, and any pair of numbers is in the order of the terminations.", "The slab is bare and stoichiometric. A learned potential (PET-OMat) chose its cut and starting positions, from which r²SCAN relaxed it, with its middle held. A reconstruction may have been missed, and no other thickness was tried.", "The remaining notes are on the crystal's structure and ground state.", "r²SCAN puts Cu's and Ag's filled d levels too high, so such a compound's gap is typically 0.8 to 1.5 eV too narrow, and can close."], "structure": {"origin_choice": 2, "cell": {"a": 6.981, "c": 18.301}, "sites": [["Ag", "8e", 0, 0.25, 0.1077], ["Ag", "16f", 0.2098, 0, 0], ["Ge", "4a", 0, 0.75, 0.125], ["S", "4b", 0, 0.25, 0.375], ["O", "16h", 0, 0.0412, 0.8209], ["O", "16h", 0, 0.0758, 0.4217]], "relaxed_in": "r²SCAN", "starting_structure": "a measured one from the Crystallography Open Database", "slab": {"atoms": 64, "thickness_A": 13.0, "surface_cell": {"a": 6.98, "b": 10.4, "gamma": 109.6}}}, "values": {"mean_surface_energy_J_per_m2": 0.56, "work_function_eV": [5.51, 6.22], "mean_tensile_surface_stress_averaged_over_directions_N_per_m": 0.9, "outer_atoms_move_out_from_slab_middle_A": [{"O": -0.06}, {"O": -0.01}]}, "ground_state": {"method": "r²SCAN", "program": "dft", "energy_above_hull_meV_per_atom": 0, "magnetic_order": "none"}, "notes_on_the_results": {"notes": ["The slab has a gap of 0.11 eV, at whose middle the Fermi level is taken.", "Another cut of this face gives 0.49 J/m²."]}, "run_times": {"this_property": ["The learned potential PET-OMat, first guess at the structure, which DFT may not use (32 atoms): 13 s on 4 vCPUs (AMD EPYC).", "The learned potential PET-OMat, screening and relaxations of candidate slabs, 4 runs: from 1.7 min (at most 112 atoms, 1 face) to 15 min (at most 175 atoms, 6 faces) on 16 vCPUs, summing to 26 min.", "r²SCAN relaxation in a fixed cell, 5 runs (cell with vacuum): from 97 s (64 atoms, 36 k-points, 5 steps) to 3.5 min (64 atoms, 36 k-points, 8 steps) on 16 vCPUs (AMD EPYC), summing to 14 min.", "r²SCAN single point, 9 runs: from 33 s (32 atoms, 8×8×8 k-mesh) to 3.2 min (64 atoms, 64 k-points, cell with vacuum) on 16 vCPUs (AMD EPYC), summing to 17 min.", "r²SCAN single point with band energies, 4 runs (cell with vacuum): from 2.5 min (64 atoms, 48 k-points, bands at 17 k-points) to 3.8 min (64 atoms, 64 k-points, bands at 15 k-points) on 16 vCPUs (AMD EPYC), summing to 12 min.", "Together these used 19 vCPU-hours.", "These runs were for 5 cuts of its faces together."]}}